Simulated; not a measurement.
{"formula": "Na4Cr3UO14", "space_group": "P-1", "property": "spin–orbit splittings at the band edges", "method": {"name": "r²SCAN with spin–orbit coupling", "program": "dft", "known_error": "In our tests on 11 semiconductors with no atom heavier than tellurium, r²SCAN's split-off energies were typically 5% under the measured ones (in Carrier and Wei, arXiv:cond-mat/0403409), while its gaps are usually too narrow, and its spin splittings have had only one test against measurement (Sakano et al., arXiv:1205.3005)."}, "notes": ["The bands, and so the gap, were made self-consistent with spin–orbit coupling, with no atom moved.", "The crystal has an inversion, which with time reversal keeps every level twofold, so no band's spins are split.", "Coordinates of k are in the reciprocal axes of the conventional cell.", "The remaining notes are on the crystal's structure and ground state.", "Where empty 5f levels set the gap, that in r²SCAN can be far narrower than a hybrid functional's, and we haven't tested it against measurement.", "With spin–orbit coupling a gap in r²SCAN is usually too narrow, so it needn't be nearer the real one than the gap without."], "caution": "The crystal's structure or ground state is in some doubt; see the notes after the results.", "values": {"r²SCAN_gap_without_the_coupling_eV": 2.44, "r²SCAN_gap_with_the_coupling_eV": 2.26, "valence_top_at": "near k = (0.04, −0.08, 0.04)", "conduction_bottom_at": "near k = (0.04, −0.08, 0.04)", "valence_spin_splitting_meV": 0, "valence_spin_splitting_coefficient_α_eV_Å": 0, "conduction_spin_splitting_meV": 0, "conduction_spin_splitting_coefficient_α_eV_Å": 0}, "structure": {"cell": {"a": 7.122, "b": 8.449, "c": 11.494, "alpha": 80.51, "beta": 79.11, "gamma": 69.58}, "sites": [["Na", "2i", 0.0433, 0.4102, 0.1754], ["Na", "2i", 0.2206, 0.9632, 0.7147], ["Na", "2i", 0.2686, 0.7187, 0.0146], ["Na", "2i", 0.3459, 0.3496, 0.5426], ["Cr", "2i", 0.0214, 0.7631, 0.544], ["Cr", "2i", 0.2519, 0.1621, 0.9762], ["Cr", "2i", 0.4788, 0.5812, 0.7606], ["U", "2i", 0.3178, 0.8817, 0.2658], ["O", "2i", 0.0473, 0.5748, 0.6124], ["O", "2i", 0.0502, 0.0973, 0.3545], ["O", "2i", 0.063, 0.3312, 0.9491], ["O", "2i", 0.1274, 0.8306, 0.2114], ["O", "2i", 0.1444, 0.1851, 0.545], ["O", "2i", 0.2293, 0.0043, 0.925], ["O", "2i", 0.2421, 0.7659, 0.466], ["O", "2i", 0.247, 0.6732, 0.8224], ["O", "2i", 0.2509, 0.1267, 0.1234], ["O", "2i", 0.369, 0.4639, 0.1403], ["O", "2i", 0.4638, 0.2865, 0.3467], ["O", "2i", 0.4688, 0.194, 0.9119], ["O", "2i", 0.4851, 0.0774, 0.6792], ["O", "2i", 0.507, 0.5951, 0.2962]], "relaxed_in": "r²SCAN", "starting_structure": "a measured one from the Crystallography Open Database"}, "ground_state": {"method": "r²SCAN", "program": "dft", "energy_above_hull_meV_per_atom": 0, "magnetic_order": "none"}, "notes_on_the_results": {"notes": ["Without the coupling, neither edge is a threefold level that lies clear of the other bands, so no split-off energy is given.", "The remaining notes are on the crystal's structure and ground state.", "The ground state's band edges weren't searched for again with spin–orbit coupling, so its gap with that may be too wide."]}, "run_times": {"this_property": ["r²SCAN+SOC single point with band energies (44 atoms, 18 k-points, with a search for the band edges over many further k-points): 49 s on 16 vCPUs (AMD EPYC)."]}}